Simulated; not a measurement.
{"formula": "Ti3WN4", "space_group": "Pm-3m", "property": "a calculation that gave no result", "of": {"calculation": "a core-hole calculation", "settings": {"element": "W", "functional": "hse06"}}, "method": {"name": "a core-hole calculation in HSE06, for the crystal as relaxed in r²SCAN", "program": "dft"}, "structure": {"cell": {"a": 4.253}, "sites": [["Ti", "3c", 0, 0.5, 0.5], ["W", "1a", 0, 0, 0], ["N", "1b", 0.5, 0.5, 0.5], ["N", "3d", 0.5, 0, 0]], "relaxed_in": "r²SCAN", "starting_structure": "an ordered model of a disordered alloy, made by putting other elements into a structure from the Materials Project or the Crystallography Open Database and relaxing it with the learned potential PET-OMat"}, "ground_state": {"method": "r²SCAN", "program": "dft", "energy_above_hull_meV_per_atom": 138, "magnetic_order": "none"}, "notes_on_the_results": {"notes": ["The DFT code gave no binding energy, since with the hole the supercell's moments or occupations changed by more than it allows for a hole."]}, "run_times": {"this_calculation": ["HSE06 single point (8 atoms, 432 k-points): 38 s on 16 vCPUs (AMD EPYC).", "HSE06 ΔSCF core-level binding energy from a ground state and a spin-polarised core-hole run, with its final state rejected (64 atoms, 54 k-points): 40 min on 32 vCPUs (AMD EPYC).", "Together these used 21 vCPU-hours."]}}